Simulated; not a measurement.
{"formula": "CsRbPdS2", "space_group": "Imm2", "property": "effective masses", "method": {"name": "r²SCAN+rVV10 without spin–orbit coupling or phonons, as the bare bands' conductivity masses, averaged over each edge's carriers at 300 K", "program": "The DFT code and BoltzTraP2 26.3.1"}, "notes": ["A carrier's mass is the harmonic mean over directions.", "The distance to the next band is the least at one k-point, among the states within 0.1 eV of the edge.", "Coordinates of k are in the reciprocal axes of the conventional cell.", "The remaining notes are on the crystal's structure and ground state.", "The gap in r²SCAN+rVV10 is typically 20 to 30% too narrow, by our tests."], "caution": "Some of these results are doubtful; see the notes after them.", "structure": {"cell": {"a": 3.671, "b": 7.409, "c": 10.054}, "sites": [["Cs", "2a", 0, 0, 0], ["Rb", "2a", 0, 0, 0.3803], ["Pd", "2b", 0, 0.5, 0.1885], ["S", "4d", 0, 0.2065, 0.6886]], "relaxed_in": "r²SCAN+rVV10", "starting_structure": "a calculated one from the Open Quantum Materials Database"}, "values": {"electron_mass_mₑ": 1.3, "electron_masses_by_direction_mₑ": {"along a": 0.75, "along b": 1.3, "along c": 8.1}, "electron_density_of_states_mass_mₑ": 4.1, "effective_density_of_conduction_states_at_300_K_per_cm3": 2.1e+20, "conduction_bottom_at": "near k = (0.29, 0.53, 0)", "distance_to_the_next_conduction_band_eV": 2.14, "hole_mass_mₑ": 1.4, "hole_masses_by_direction_mₑ": {"along a": 1.0, "along b": 1.1, "along c": 2.9}, "hole_density_of_states_mass_mₑ": 1.5, "effective_density_of_valence_states_at_300_K_per_cm3": 4.5e+19, "valence_top_at": "Γ", "distance_to_the_next_valence_band_eV": 0.59}, "ground_state": {"method": "r²SCAN+rVV10", "program": "dft", "energy_above_hull_meV_per_atom": 10, "magnetic_order": "none"}, "notes_on_the_results": {"notes": ["The gap of these bands, 1.28 eV, is well under HSE06's with spin–orbit coupling, 2.20, so their edges may be other states than the real ones, or have other shapes."], "on_the_method": {"known_error": "These bands' gap is far from HSE06's, which our tests don't cover, and a light band's mass can then be off by a factor of two or more."}}, "run_times": {"this_property": ["r²SCAN+rVV10 single point with band energies, 2 runs (5 atoms, 72 k-points): 8 s (bands at 1 k-point) and 15 s (bands at 76 k-points) on 4 vCPUs (Intel Xeon).", "r²SCAN+rVV10 single point with band energies, 4 runs (5 atoms, 72 k-points): from 11 s (bands at 293 k-points) to 18 s (bands at 249 k-points) on 16 vCPUs (Intel Xeon), summing to 55 s.", "BoltzTraP2, band interpolation and Boltzmann transport (5 atoms, 2 bands, 578 irreducible k-points): 6 s on 4 vCPUs (AMD EPYC).", "Together these used 17 vCPU-minutes."]}}